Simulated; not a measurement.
{"formula": "In6TeO12", "space_group": "R-3", "property": "point defect", "of": {"defect": "C on O's site", "site": ["O", "18f", 0.0272, 0.1839, 0.8842]}, "method": {"name": "HSE06 supercell at one k-point, with the atoms held where r²SCAN left them after a search in PBEsol, and corrected for its size", "program": "VASP 6.6.1, with our DFT code for the band gap and the permittivities, and pydefect 0.10.1 for the correction", "known_error": "Only two deep acceptors' levels were checked, which were 0.06 and 0.13 eV deeper than measured."}, "notes": ["The remaining notes are on the crystal's structure and ground state.", "The gap of an oxide of Zn, Cd, In or tetravalent Sn in r²SCAN is often half the real one."], "caution": "Some of these results are doubtful; see the notes after them.", "structure": {"cell": {"a": 9.479, "c": 9.016}, "sites": [["In", "18f", 0.0361, 0.2507, 0.6447], ["Te", "3a", 0, 0, 0], ["O", "18f", 0.0221, 0.2207, 0.3962], ["O", "18f", 0.0272, 0.1839, 0.8842]], "relaxed_in": "r²SCAN", "starting_structure": "a calculated one from the Materials Project"}, "values": {"host_band_gap_eV": 2.87, "stable_charges": [4, 3, 2, 1, 0], "further_charges_may_be_stable": true, "transition_levels": [{"charges": "+4/+3", "above_valence_band_eV": 2.65, "below_conduction_band_eV": 0.22, "kind": "shallow donor"}, {"charges": "+3/+2", "above_valence_band_eV": 2.75, "below_conduction_band_eV": 0.12, "kind": "shallow donor"}, {"charges": "+2/+1", "above_valence_band_eV": 2.81, "below_conduction_band_eV": 0.06, "kind": "shallow donor"}, {"charges": "+1/0", "above_valence_band_eV": 2.86, "below_conduction_band_eV": 0.01, "kind": "shallow donor"}]}, "ground_state": {"method": "r²SCAN", "program": "our DFT code", "energy_above_hull_meV_per_atom": 4, "magnetic_order": "none"}, "notes_on_the_results": {"notes": ["Charges from +4 to −2 were calculated, in a supercell of 76 atoms whose images lie 9.5 Å apart. There, at one mean-value k-point, away from Γ, VASP relaxed 26 defect structures with PBEsol, and then, with r²SCAN, the best at each charge that the defect held. A relaxation stops, often at its first step in the second functional, once it is predicted to gain under 4 meV more in the first or 8 meV in the second, and that gain is counted. One that runs out of steps may have up to 50 meV left. The size correction (after Kumagai and Oba) uses a static permittivity of 14.0 to 15.0 by axis. Of two sites it is on the one that is lowest at a charge of −2, by 1.00 eV in PBEsol. Its other charges were started only there, and on another site its levels may differ.", "VASP then ran HSE06 on two of the defect's structures and on the perfect cell, with the atoms held. Those are the states that were stable in r²SCAN or might become so, and the hybrid hasn't tested any other charge. The valence-band top is the perfect cell's highest level, moved by r²SCAN's step from its k-point to the true top, and the gap of 2.9 eV is HSE06's by our DFT code. These values leave out spin–orbit coupling, which hardly changes the ground state's gap.", "As the Fermi level rises through the gap, the defect's charge goes from +4 to +3, then +2, then +1, then 0. (+4/+3) is shallow: no deeper state of its electron was found, and a hydrogen-like model with a calculated band mass of 0.22 free-electron masses binds it by roughly 0.22 eV. (+3/+2) is shallow: no deeper state of its electron was found, and a hydrogen-like model with a calculated band mass of 0.22 free-electron masses binds it by roughly 0.12 eV. (+2/+1) is shallow: no deeper state of its electron was found, and a hydrogen-like model with a calculated band mass of 0.22 free-electron masses binds it by roughly 0.055 eV. (+1/0) is shallow: no deeper state of its electron was found, and a hydrogen-like model with a calculated band mass of 0.22 free-electron masses binds it by roughly 0.014 eV. No negative state was found to be stable in the gap.", "Counting from the valence-band top, the study from r²SCAN's energies, in the same gap, has (+4/+3) shallow, about 0.22 eV from the conduction-band bottom by a hydrogen-like model; (+3/+2) shallow, about 0.12 eV from the conduction-band bottom by a hydrogen-like model; (+2/+1) shallow, about 0.055 eV from the conduction-band bottom by a hydrogen-like model; (+1/0) shallow, about 0.014 eV from the conduction-band bottom by a hydrogen-like model.", "At a charge of +4, it has 4 O at 1.37 to 1.46 Å, where O had 1 Te at 1.94 Å and 2 In at 2.24 to 2.30 Å (of which 2 In are now 2.92 to 4.88 Å away and 1 Te is now 2.65 Å away), and lies 2.6 Å off the site, and one O atom has moved 1.1 Å off its site.", "In HSE06 some of the charge is in a band at a charge of +3, so that state is left out.", "These further numbers aren't settled. A state at a charge of +3 isn't counted, since some of the charge is in a band. If it is counted, then by HSE06's own states, at +4 and +3, (+4/+3) lies 0.78 eV inside the conduction band. The energy of so spread an electron depends on the cell. At its one k-point, the perfect crystal's lowest empty level lies 0.98 eV above the conduction-band bottom, and the electron gains up to 0.14 eV by exchange with itself.", "No charge more positive than +4 was calculated, though it may reach one, so a level may be missing. At a charge of +4 it has moved so far that it is really an interstitial beside a vacancy. Only the nearest neighbours are listed, so longer bonds may be left out.", "A shallow level's depth isn't the hybrid's own, since the model takes its mass and permittivity from the study in r²SCAN. HSE06 often makes so wide a gap too narrow, by a few tenths of an eV or, in the widest, by over 2 eV, so levels may lie further from one edge or both than is given, and one just inside the true gap may be missed."]}, "run_times": {"this_property": ["Our DFT code, HSE06 single point with band energies (19 atoms, 54 k-points, bands at 2 k-points): 71 s on 16 vCPUs (AMD EPYC).", "Our DFT code, r²SCAN single point with band energies (19 atoms, 100 k-points, bands at 4 k-points): 13 s on 4 vCPUs (AMD EPYC).", "Our DFT code, r²SCAN DFPT Γ-point phonons, permittivity and Born charges with their ground state (19 atoms, 81 k-points, further k-points of its own for the field's response): 58 s on 16 vCPUs (AMD EPYC).", "pydefect, finite-size charge corrections, 28 runs: 2 to 3 s each on 4 vCPUs, summing to 79 s.", "Its runs, timed or not, include those on the perfect crystal, and the semilocal search for the defect's structures."]}}